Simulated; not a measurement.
{"formula": "SrZn2As2", "space_group": "I4/mmm", "property": "effective masses", "method": {"name": "r²SCAN without spin–orbit coupling or phonons, as the bare bands' conductivity masses, averaged over each edge's carriers at 300 K", "program": "The DFT code and BoltzTraP2 26.3.1", "known_error": "In our tests against HSE06 with spin–orbit coupling, r²SCAN's mean masses were 8% off for the electrons of 12 semiconductors and 13% off for the holes of nine, which were mostly too light."}, "notes": ["A carrier's mass is the harmonic mean over directions.", "The distance to the next band is the least at one k-point, among the states within 0.1 eV of the edge.", "Coordinates of k are in the reciprocal axes of the conventional cell."], "caution": "The crystal's structure or ground state is in some doubt; see the notes after the results.", "values": {"electron_mass_mₑ": 0.26, "electron_masses_by_direction_mₑ": {"in the ab plane": 0.18, "along c": 1.1}, "electron_density_of_states_mass_mₑ": 0.33, "effective_density_of_conduction_states_at_300_K_per_cm3": 4.8e+18, "conduction_bottom_at": "zone-boundary point k = (0, 0, 1)", "distance_to_the_next_conduction_band_eV": 0.75, "hole_mass_mₑ": 0.28, "hole_masses_by_direction_mₑ": {"in the ab plane": 1.4, "along c": 0.11}, "hole_density_of_states_mass_mₑ": 0.57, "effective_density_of_valence_states_at_300_K_per_cm3": 1.1e+19, "valence_top_at": "Γ", "distance_to_the_next_valence_band_eV": 0.3}, "structure": {"cell": {"a": 4.029, "c": 13.391}, "sites": [["Sr", "2a", 0, 0, 0], ["Zn", "4d", 0, 0.5, 0.25], ["As", "4e", 0, 0, 0.3671]], "relaxed_in": "r²SCAN", "starting_structure": "a calculated one from the Open Quantum Materials Database"}, "ground_state": {"method": "r²SCAN", "program": "dft", "energy_above_hull_meV_per_atom": 78, "magnetic_order": "none"}, "notes_on_the_results": {"notes": ["The remaining notes are on the crystal's structure and ground state.", "The crystal lies 78 meV per atom above another structure of this formula, one from the Materials Project in space group P-3m1.", "In r²SCAN, a gap as narrow as this crystal's is often half the real one, or less."]}, "run_times": {"this_property": ["r²SCAN single point with band energies, 6 runs (5 atoms, 243 k-points): from 8 s (bands at 251 k-points) to 15 s (bands at 320 k-points) on 4 vCPUs, summing to 70 s.", "BoltzTraP2, band interpolation and Boltzmann transport (5 atoms, 4 bands, 708 irreducible k-points): 31 s on 4 vCPUs (AMD EPYC).", "Together these used 6.7 vCPU-minutes."]}}